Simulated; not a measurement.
{"formula": "In2SnSe3", "space_group": "P2_1/m", "property": "effective masses", "method": {"name": "r²SCAN+rVV10 without spin–orbit coupling or phonons, as the bare bands' conductivity masses, averaged over each edge's carriers at 300 K", "program": "The DFT code and BoltzTraP2 26.3.1", "known_error": "In our tests against HSE06 with spin–orbit coupling, r²SCAN's mean masses were 8% off for the electrons of 12 semiconductors and 13% off for the holes of nine, which were mostly too light."}, "notes": ["The layers lie in the bc plane.", "A carrier's mass is the harmonic mean over directions.", "The distance to the next band is the least at one k-point, among the states within 0.1 eV of the edge.", "Spin–orbit coupling on its heavy atoms can change the masses markedly.", "Coordinates of k are in the reciprocal axes of the conventional cell."], "caution": "Some of these results are doubtful; see the notes after them.", "structure": {"cell": {"a": 6.539, "b": 4.17, "c": 12.653, "beta": 95.7}, "sites": [["In", "2e", 0.0118, 0.25, 0.3613], ["In", "2e", 0.0562, 0.25, 0.1235], ["Sn", "2e", 0.4267, 0.25, 0.6635], ["Se", "2e", 0.1787, 0.25, 0.917], ["Se", "2e", 0.4381, 0.25, 0.2037], ["Se", "2e", 0.755, 0.25, 0.5395]], "relaxed_in": "r²SCAN+rVV10", "starting_structure": "a calculated one from the Alexandria database"}, "values": {"electron_mass_mₑ": 0.46, "electron_masses_by_direction_mₑ": {"at 8° from [10−1]": 0.34, "along b": 0.44, "at 28° from [101]": 0.75}, "electron_mass_within_layers_mₑ": 0.43, "electron_density_of_states_mass_mₑ": 0.76, "effective_density_of_conduction_states_at_300_K_per_cm3": 1.7e+19, "conduction_bottom_at": "near k = (0.44, 0, −0.51)", "distance_to_the_next_conduction_band_eV": 0.0, "hole_mass_mₑ": 0.51, "hole_masses_by_direction_mₑ": {"at 27° from the normal to the bc plane": 0.29, "along b": 0.74, "along [10−1]": 0.9}, "hole_mass_within_layers_mₑ": 0.68, "hole_density_of_states_mass_mₑ": 1.3, "effective_density_of_valence_states_at_300_K_per_cm3": 3.5e+19, "valence_top_at": "near k = (0.38, 0, −0.28)", "distance_to_the_next_valence_band_eV": 0.43}, "ground_state": {"method": "r²SCAN+rVV10", "program": "dft", "energy_above_hull_meV_per_atom": 121, "magnetic_order": "none"}, "notes_on_the_results": {"notes": ["HSE06 puts the valence top near k = (0.27, 0, 0.06), so the holes' masses may differ from these.", "The remaining notes are on the crystal's structure and ground state.", "At its size, the gap in r²SCAN+rVV10 is typically 20 to 40% too narrow, by our tests, and can be under half the real one."]}, "run_times": {"this_property": ["r²SCAN+rVV10 single point with band energies, 6 runs (12 atoms, 72 k-points): from 11 s (bands at 52 k-points) to 38 s (bands at 320 k-points) on 16 vCPUs (AMD EPYC), summing to 2.7 min.", "r²SCAN+rVV10 single point with band energies (12 atoms, 72 k-points, bands at 2 k-points): 18 s on 4 vCPUs (AMD EPYC).", "BoltzTraP2, band interpolation and Boltzmann transport (12 atoms, 4 bands, 753 irreducible k-points): 27 s on 4 vCPUs (AMD EPYC).", "Together these used 46 vCPU-minutes."]}}